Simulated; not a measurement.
{"material": "amorphous Nb₂Sr₂O₇ on Si", "family": "amorphous insulators on silicon, germanium and other cubic channels", "design": {"channel": "Si", "host": "Sr", "guest": "Nb", "share": 0.5, "nitrogen": 0}, "what": "one periodic stack of amorphous Nb₂Sr₂O₇ and Si(001), with two interfaces", "formula": "Nb20Sr20O86Si88", "method": "A stack is periodic, with two abrupt interfaces on Si(001), and has no native oxide, interlayer, hydrogen or fixed charge. The insulator has just enough extra anions to take the electrons of the faces' cut bonds. The insulator was melted and quenched between the faces by the learned potential PET-MAD, with every mass set to 25 u, under restraints that keep the channel whole, its back bonds free of anions, the anions apart and the film unpolarised. Then r²SCAN relaxed it for up to about eight steps at one k-point, with the channel's inner planes held, and lined up the two sides by the potentials at their atoms. The insulator's edges are medians over 6 cells of the glass alone, which PET-MAD quenched and r²SCAN relaxed. They are from PBE0 with 1/ε∞ of exact exchange, in one snapshot of PET-MAD's zero-point and 300 K vibrations. The channel's edges are HSE06's at r²SCAN's lattice, with the valence edge raised as spin–orbit coupling raises r²SCAN's. The code is our DFT code, but for the channel's lattice and spin–orbit shift and the glass's ε∞, which are VASP's.", "check_against_measurements": {"summary": "This method failed its check, against internal photoemission from one group on 12 channels and photoemission from seven groups on silicon. Between channels, a change in the insulator's conduction edge over the channel's valence edge was 0.68 eV off (root mean square), where 0.5 was allowed and predicting no change gives 0.70. A change of insulator was 0.69 eV off for electrons, against 0.64, and 0.87 for holes, against 0.92. Without silica, both were about twice as far off as predicting no change. Against internal photoemission, the conduction edges of insulators other than silica lay 0.5 eV too low on silicon, on average, and 0.5 eV too high on germanium. Barriers for holes were 0.7 eV too high on average, and Al₂O₃'s and HfO₂'s on silicon 0.9 to 2.3 eV too high. Nine of the alloy channels weren't compared, SiGe among them. The channel's gap, which the barrier for electrons subtracts, is unchecked, as are the density, the permittivity and the bonds.", "properties": {}}, "caveats": ["The potential feels no long-range field, and it sets where the ions near the interface end up, and so the interface's dipole. Melting eight pairs again in r²SCAN moved their mean barriers by up to 0.7 eV, and the standard errors leave that out.", "A stack has a gap if r²SCAN gives it over 0.3 eV at its one k-point. The others are averaged in, and the mean is unsound if they are the majority.", "By our own rule, a cell is partly crystallised if its cations' strongest Bragg peak is over half a perfect crystal's. Glassy ones have 0.15 to 0.4 of it, and some lie between.", "The hybrid's gaps of these glasses can miss those of real films by about 2 eV either way. Silica's is 9.9 eV against a measured 8.9 (Afanas'ev and Stesmans, 2000)."], "this_stack": {"electron_barrier_ev": 1.037, "hole_barrier_ev": 3.753, "r2scan_gap_at_one_k_point_ev": 0.743}, "mean_of_all_stacks": {"electron_barrier_ev": 0.936, "hole_barrier_ev": 3.854, "percent_with_a_gap": 90.0}, "partly_crystallised": false, "strongest_bragg_peak_of_the_cations": 0.216, "mean_atom_of_the_channel_faces": {"bonds_to_insulator_anions": 2.0, "bonds_to_insulator_cations": 0.0, "bonds_along_the_face": 0.0, "share_with_under_four_bonds": 0.0}, "largest_force_left_ev_angstrom": 0.109, "quench_ps": 13.8, "structure_from_learned_potential": {"lattice_angstrom": [[10.88, 0.0, 0.0], [0.0, 10.88, 0.0], [0.0, 0.0, 34.761]], "sites_fractional": [["Si", 0.0238, 0.0166, 0.3947], ["Si", 0.2346, 0.2302, 0.3869], ["Si", 0.0269, 0.505, 0.3913], ["Si", 0.229, 0.7213, 0.3962], ["Si", 0.5303, 0.0222, 0.3949], ["Si", 0.7242, 0.2444, 0.3955], ["Si", 0.5104, 0.5145, 0.3898], ["Si", 0.7215, 0.7285, 0.3925], ["Si", 0.1295, 0.3745, 0.3494], ["Si", 0.3821, 0.1184, 0.3525], ["Si", 0.1258, 0.8704, 0.355], ["Si", 0.3707, 0.6272, 0.3527], ["Si", 0.6211, 0.3733, 0.3519], ["Si", 0.8735, 0.1286, 0.3579], ["Si", 0.6273, 0.8778, 0.3529], ["Si", 0.8758, 0.6209, 0.3563], ["Si", 0.9958, 0.2479, 0.3141], ["Si", 0.2511, 0.9948, 0.314], ["Si", 0.9973, 0.7487, 0.315], ["Si", 0.2531, 0.5015, 0.312], ["Si", 0.4978, 0.2493, 0.3128], ["Si", 0.7548, 0.0028, 0.3147], ["Si", 0.4985, 0.7535, 0.3138], ["Si", 0.7515, 0.4996, 0.3143], ["Si", 0.125, 0.125, 0.2739], ["Si", 0.375, 0.375, 0.2739], ["Si", 0.125, 0.625, 0.2739], ["Si", 0.375, 0.875, 0.2739], ["Si", 0.625, 0.125, 0.2739], ["Si", 0.875, 0.375, 0.2739], ["Si", 0.625, 0.625, 0.2739], ["Si", 0.875, 0.875, 0.2739], ["Si", 0.0, 0.0, 0.2347], ["Si", 0.25, 0.25, 0.2347], ["Si", 0.0, 0.5, 0.2347], ["Si", 0.25, 0.75, 0.2347], ["Si", 0.5, 0.0, 0.2347], ["Si", 0.75, 0.25, 0.2347], ["Si", 0.5, 0.5, 0.2347], ["Si", 0.75, 0.75, 0.2347], ["Si", 0.125, 0.375, 0.1956], ["Si", 0.375, 0.125, 0.1956], ["Si", 0.125, 0.875, 0.1956], ["Si", 0.375, 0.625, 0.1956], ["Si", 0.625, 0.375, 0.1956], ["Si", 0.875, 0.125, 0.1956], ["Si", 0.625, 0.875, 0.1956], ["Si", 0.875, 0.625, 0.1956], ["Si", 0.0, 0.25, 0.1565], ["Si", 0.25, 0.0, 0.1565], ["Si", 0.0, 0.75, 0.1565], ["Si", 0.25, 0.5, 0.1565], ["Si", 0.5, 0.25, 0.1565], ["Si", 0.75, 0.0, 0.1565], ["Si", 0.5, 0.75, 0.1565], ["Si", 0.75, 0.5, 0.1565], ["Si", 0.125, 0.125, 0.1174], ["Si", 0.375, 0.375, 0.1174], ["Si", 0.125, 0.625, 0.1174], ["Si", 0.375, 0.875, 0.1174], ["Si", 0.625, 0.125, 0.1174], ["Si", 0.875, 0.375, 0.1174], ["Si", 0.625, 0.625, 0.1174], ["Si", 0.875, 0.875, 0.1174], ["Si", 0.9972, 0.0038, 0.0777], ["Si", 0.2509, 0.2459, 0.0786], ["Si", 0.0004, 0.5, 0.0764], ["Si", 0.2488, 0.7496, 0.0767], ["Si", 0.501, 0.9987, 0.0774], ["Si", 0.7518, 0.2508, 0.077], ["Si", 0.4966, 0.506, 0.0795], ["Si", 0.7501, 0.7509, 0.0782], ["Si", 0.1273, 0.3671, 0.0385], ["Si", 0.3736, 0.1202, 0.0383], ["Si", 0.1213, 0.8777, 0.0388], ["Si", 0.3745, 0.623, 0.0368], ["Si", 0.6281, 0.3889, 0.0423], ["Si", 0.876, 0.1273, 0.0356], ["Si", 0.6299, 0.8781, 0.038], ["Si", 0.8727, 0.6281, 0.0379], ["Si", 0.0248, 0.2277, 0.996], ["Si", 0.2289, 0.0143, 0.9977], ["Si", 0.9791, 0.7729, 0.9994], ["Si", 0.2774, 0.461, 0.9999], ["Si", 0.4935, 0.2695, 0.008], ["Si", 0.7707, 0.9835, 0.9958], ["Si", 0.5211, 0.7368, 0.9998], ["Si", 0.7264, 0.5251, 0.9979], ["O", 0.9853, 0.4191, 0.4268], ["O", 0.5843, 0.7335, 0.5261], ["O", 0.7612, 0.114, 0.8007], ["O", 0.6064, 0.7071, 0.6842], ["O", 0.0399, 0.3968, 0.795], ["Nb", 0.2163, 0.8524, 0.5546], ["O", 0.8694, 0.3409, 0.5079], ["O", 0.1885, 0.4532, 0.6344], ["O", 0.5702, 0.9247, 0.7293], ["O", 0.7138, 0.5392, 0.4917], ["O", 0.7262, 0.1484, 0.8859], ["Nb", 0.6352, 0.0864, 0.8387], ["O", 0.7198, 0.4999, 0.6769], ["O", 0.3388, 0.9389, 0.7195], ["Nb", 0.4323, 0.0213, 0.7623], ["O", 0.5217, 0.0739, 0.5525], ["Sr", 0.2157, 0.9413, 0.6546], ["Nb", 0.9427, 0.1118, 0.7854], ["Sr", 0.2604, 0.0101, 0.4508], ["O", 0.351, 0.8313, 0.8841], ["Nb", 0.3987, 0.3428, 0.4693], ["O", 0.6179, 0.4712, 0.5638], ["O", 0.5518, 0.2204, 0.8274], ["O", 0.4727, 0.7961, 0.9605], ["O", 0.2896, 0.504, 0.7652], ["O", 0.0944, 0.5819, 0.6966], ["O", 0.0819, 0.7802, 0.5254], ["O", 0.5485, 0.9734, 0.8045], ["Nb", 0.3528, 0.9951, 0.907], ["Sr", 0.7104, 0.4873, 0.8895], ["O", 0.9893, 0.7178, 0.8215], ["O", 0.8834, 0.1852, 0.738], ["Sr", 0.907, 0.8038, 0.4771], ["Nb", 0.7033, 0.5837, 0.7324], ["O", 0.7665, 0.8898, 0.8504], ["O", 0.5289, 0.4755, 0.7398], ["Sr", 0.657, 0.8267, 0.9169], ["O", 0.9828, 0.2741, 0.9544], ["O", 0.2943, 0.9816, 0.5878], ["Nb", 0.3579, 0.1152, 0.5474], ["O", 0.7397, 0.7848, 0.4348], ["O", 0.4485, 0.4739, 0.4305], ["O", 0.193, 0.3337, 0.8588], ["Sr", 0.5151, 0.8563, 0.5841], ["Sr", 0.9362, 0.0944, 0.9086], ["O", 0.5672, 0.3216, 0.9096], ["O", 0.8752, 0.8759, 0.9843], ["O", 0.4616, 0.1791, 0.7488], ["O", 0.3361, 0.7386, 0.5535], ["O", 0.8441, 0.6825, 0.898], ["Sr", 0.2615, 0.7177, 0.9436], ["Nb", 0.0427, 0.4901, 0.6566], ["Nb", 0.434, 0.5861, 0.7731], ["Nb", 0.0524, 0.2199, 0.7102], ["O", 0.252, 0.9751, 0.5176], ["Sr", 0.2756, 0.2834, 0.7839], ["O", 0.0489, 0.7082, 0.9646], ["O", 0.3144, 0.5799, 0.8885], ["O", 0.6259, 0.6342, 0.9869], ["Nb", 0.9059, 0.7916, 0.8618], ["O", 0.097, 0.1582, 0.7643], ["O", 0.3305, 0.4528, 0.5033], ["Nb", 0.4646, 0.8208, 0.7008], ["O", 0.4676, 0.526, 0.6376], ["O", 0.4704, 0.5241, 0.8241], ["O", 0.3901, 0.3629, 0.9872], ["Nb", 0.8544, 0.4431, 0.468], ["O", 0.6273, 0.1328, 0.4074], ["O", 0.4245, 0.8484, 0.6498], ["O", 0.3848, 0.6865, 0.7227], ["Nb", 0.033, 0.3404, 0.8436], ["Sr", 0.1825, 0.8891, 0.8276], ["Sr", 0.1684, 0.5957, 0.4833], ["O", 0.4142, 0.1458, 0.9325], ["O", 0.9495, 0.585, 0.4771], ["Sr", 0.3393, 0.3601, 0.9105], ["O", 0.7842, 0.4685, 0.7606], ["Sr", 0.3322, 0.4764, 0.5774], ["O", 0.6103, 0.6243, 0.4018], ["O", 0.1146, 0.5533, 0.5556], ["O", 0.7768, 0.4744, 0.9579], ["Sr", 0.0041, 0.5878, 0.7629], ["O", 0.4718, 0.9576, 0.4321], ["O", 0.3631, 0.7295, 0.8081], ["O", 0.0103, 0.955, 0.4365], ["O", 0.1261, 0.1182, 0.986], ["O", 0.7617, 0.3301, 0.4318], ["O", 0.2966, 0.2725, 0.4272], ["O", 0.8277, 0.6972, 0.7334], ["O", 0.5523, 0.3059, 0.4826], ["Sr", 0.5165, 0.7489, 0.4574], ["O", 0.6645, 0.6849, 0.6006], ["Sr", 0.6675, 0.2721, 0.5355], ["O", 0.2811, 0.7606, 0.4384], ["Nb", 0.0113, 0.6671, 0.5731], ["O", 0.0814, 0.0925, 0.6791], ["O", 0.9288, 0.4246, 0.8764], ["Sr", 0.3241, 0.479, 0.6935], ["O", 0.1962, 0.3069, 0.7141], ["O", 0.2194, 0.4954, 0.9587], ["O", 0.3029, 0.0412, 0.7943], ["O", 0.5719, 0.6669, 0.8798], ["O", 0.1329, 0.1247, 0.4009], ["Nb", 0.6196, 0.5924, 0.6442], ["Nb", 0.5939, 0.165, 0.9256], ["O", 0.1264, 0.6111, 0.4079], ["Sr", 0.9899, 0.5029, 0.9403], ["O", 0.595, 0.2064, 0.9796], ["Nb", 0.6875, 0.6094, 0.5414], ["O", 0.3368, 0.2518, 0.5752], ["O", 0.8546, 0.6812, 0.5477], ["O", 0.2669, 0.9527, 0.9559], ["O", 0.0199, 0.8982, 0.8825], ["O", 0.9581, 0.9486, 0.7848], ["O", 0.3408, 0.1855, 0.4971], ["O", 0.9786, 0.1713, 0.839], ["O", 0.1067, 0.7983, 0.5989], ["O", 0.725, 0.0265, 0.9526], ["Nb", 0.4195, 0.6631, 0.8572], ["O", 0.5349, 0.0173, 0.8888], ["Sr", 0.7358, 0.8616, 0.7752], ["Sr", 0.6654, 0.2799, 0.7569], ["O", 0.9707, 0.3475, 0.6778], ["O", 0.6036, 0.6808, 0.767], ["O", 0.9531, 0.5899, 0.6194], ["O", 0.2402, 0.0617, 0.8777]]}, "structure_after_r2scan": {"lattice_angstrom": [[10.88, 0.0, 0.0], [0.0, 10.88, 0.0], [0.0, 0.0, 34.761]], "sites_fractional": [["Si", 0.0237, 0.0191, 0.3935], ["Si", 0.2358, 0.2314, 0.3864], ["Si", 0.0254, 0.5075, 0.3902], ["Si", 0.2275, 0.7249, 0.3947], ["Si", 0.528, 0.0255, 0.3937], ["Si", 0.7219, 0.2465, 0.3946], ["Si", 0.5087, 0.5144, 0.3904], ["Si", 0.7186, 0.7289, 0.3926], ["Si", 0.1294, 0.3758, 0.3494], ["Si", 0.3811, 0.1206, 0.3516], ["Si", 0.1243, 0.8728, 0.3542], ["Si", 0.3705, 0.6276, 0.3529], ["Si", 0.6191, 0.3752, 0.3518], ["Si", 0.8724, 0.1311, 0.358], ["Si", 0.6264, 0.8785, 0.3529], ["Si", 0.8726, 0.6217, 0.3564], ["Si", 0.9963, 0.2481, 0.3139], ["Si", 0.2511, 0.9955, 0.3135], ["Si", 0.9969, 0.7481, 0.3148], ["Si", 0.2533, 0.502, 0.3119], ["Si", 0.4984, 0.25, 0.3122], ["Si", 0.7546, 0.0034, 0.3146], ["Si", 0.4986, 0.7534, 0.3137], ["Si", 0.7504, 0.4995, 0.314], ["Si", 0.125, 0.125, 0.2739], ["Si", 0.375, 0.375, 0.2739], ["Si", 0.125, 0.625, 0.2739], ["Si", 0.375, 0.875, 0.2739], ["Si", 0.625, 0.125, 0.2739], ["Si", 0.875, 0.375, 0.2739], ["Si", 0.625, 0.625, 0.2739], ["Si", 0.875, 0.875, 0.2739], ["Si", 0.0, 0.0, 0.2347], ["Si", 0.25, 0.25, 0.2347], ["Si", 0.0, 0.5, 0.2347], ["Si", 0.25, 0.75, 0.2347], ["Si", 0.5, 0.0, 0.2347], ["Si", 0.75, 0.25, 0.2347], ["Si", 0.5, 0.5, 0.2347], ["Si", 0.75, 0.75, 0.2347], ["Si", 0.125, 0.375, 0.1956], ["Si", 0.375, 0.125, 0.1956], ["Si", 0.125, 0.875, 0.1956], ["Si", 0.375, 0.625, 0.1956], ["Si", 0.625, 0.375, 0.1956], ["Si", 0.875, 0.125, 0.1956], ["Si", 0.625, 0.875, 0.1956], ["Si", 0.875, 0.625, 0.1956], ["Si", 0.0, 0.25, 0.1565], ["Si", 0.25, 0.0, 0.1565], ["Si", 0.0, 0.75, 0.1565], ["Si", 0.25, 0.5, 0.1565], ["Si", 0.5, 0.25, 0.1565], ["Si", 0.75, 0.0, 0.1565], ["Si", 0.5, 0.75, 0.1565], ["Si", 0.75, 0.5, 0.1565], ["Si", 0.125, 0.125, 0.1174], ["Si", 0.375, 0.375, 0.1174], ["Si", 0.125, 0.625, 0.1174], ["Si", 0.375, 0.875, 0.1174], ["Si", 0.625, 0.125, 0.1174], ["Si", 0.875, 0.375, 0.1174], ["Si", 0.625, 0.625, 0.1174], ["Si", 0.875, 0.875, 0.1174], ["Si", 0.9987, 0.0023, 0.0777], ["Si", 0.2506, 0.2456, 0.0783], ["Si", 0.0009, 0.4994, 0.0762], ["Si", 0.2494, 0.7486, 0.0768], ["Si", 0.5014, 0.9983, 0.0773], ["Si", 0.7519, 0.2507, 0.0772], ["Si", 0.4976, 0.5045, 0.0795], ["Si", 0.7502, 0.7508, 0.078], ["Si", 0.1266, 0.3666, 0.0376], ["Si", 0.3736, 0.1196, 0.038], ["Si", 0.1227, 0.8755, 0.0385], ["Si", 0.374, 0.6212, 0.037], ["Si", 0.6288, 0.3878, 0.0419], ["Si", 0.8755, 0.126, 0.036], ["Si", 0.6288, 0.8769, 0.0374], ["Si", 0.8731, 0.6276, 0.0376], ["Si", 0.0235, 0.2232, 0.9961], ["Si", 0.2292, 0.0135, 0.9978], ["Si", 0.9798, 0.7723, 0.9989], ["Si", 0.2788, 0.4606, 0.9994], ["Si", 0.493, 0.2691, 0.0078], ["Si", 0.7723, 0.9822, 0.9961], ["Si", 0.5191, 0.7341, 0.0], ["Si", 0.7254, 0.5256, 0.998], ["O", 0.9902, 0.4246, 0.4276], ["O", 0.5912, 0.7316, 0.5243], ["O", 0.7652, 0.1194, 0.8022], ["O", 0.5923, 0.6795, 0.6755], ["O", 0.0164, 0.3889, 0.7956], ["Nb", 0.2239, 0.8477, 0.5544], ["O", 0.8929, 0.3332, 0.5045], ["O", 0.1733, 0.4519, 0.6328], ["O", 0.5823, 0.9225, 0.7251], ["O", 0.7194, 0.5107, 0.5047], ["O", 0.727, 0.1475, 0.8853], ["Nb", 0.6369, 0.0781, 0.8387], ["O", 0.7107, 0.4818, 0.6701], ["O", 0.3495, 0.9283, 0.7201], ["Nb", 0.443, 0.0158, 0.759], ["O", 0.5226, 0.0795, 0.5543], ["Sr", 0.2252, 0.9366, 0.6572], ["Nb", 0.9447, 0.1138, 0.7878], ["Sr", 0.2583, 0.014, 0.4505], ["O", 0.3541, 0.8332, 0.8816], ["Nb", 0.3944, 0.3418, 0.4707], ["O", 0.6559, 0.4772, 0.58], ["O", 0.5462, 0.2084, 0.8268], ["O", 0.4681, 0.7916, 0.9603], ["O", 0.2892, 0.4977, 0.7641], ["O", 0.076, 0.5732, 0.6953], ["O", 0.0848, 0.7837, 0.5255], ["O", 0.5602, 0.9658, 0.8017], ["Nb", 0.3538, 0.9957, 0.9067], ["Sr", 0.7158, 0.4907, 0.8905], ["O", 0.9221, 0.7063, 0.814], ["O", 0.8859, 0.1838, 0.7393], ["Sr", 0.9052, 0.8148, 0.4759], ["Nb", 0.6881, 0.5787, 0.7219], ["O", 0.7586, 0.9008, 0.8522], ["O", 0.5234, 0.4748, 0.7369], ["Sr", 0.6552, 0.8242, 0.9201], ["O", 0.9787, 0.2664, 0.9541], ["O", 0.2904, 0.981, 0.5877], ["Nb", 0.3592, 0.1131, 0.5476], ["O", 0.7366, 0.7872, 0.435], ["O", 0.45, 0.4679, 0.4311], ["O", 0.2015, 0.3384, 0.8542], ["Sr", 0.5152, 0.8646, 0.5859], ["Sr", 0.9334, 0.083, 0.9099], ["O", 0.5697, 0.3233, 0.9086], ["O", 0.8769, 0.8761, 0.9831], ["O", 0.4692, 0.1734, 0.744], ["O", 0.3392, 0.73, 0.5573], ["O", 0.8358, 0.6893, 0.8976], ["Sr", 0.2597, 0.7165, 0.942], ["Nb", 0.0267, 0.483, 0.655], ["Nb", 0.4276, 0.5899, 0.7702], ["Nb", 0.0505, 0.2135, 0.7107], ["O", 0.28, 0.9578, 0.5163], ["Sr", 0.2851, 0.2746, 0.7827], ["O", 0.0478, 0.7081, 0.9633], ["O", 0.32, 0.5809, 0.8857], ["O", 0.6259, 0.6346, 0.9856], ["Nb", 0.8909, 0.7914, 0.8589], ["O", 0.0992, 0.1552, 0.7652], ["O", 0.3147, 0.4518, 0.502], ["Nb", 0.4811, 0.8044, 0.7], ["O", 0.4546, 0.5078, 0.6317], ["O", 0.4803, 0.5347, 0.8202], ["O", 0.3914, 0.3627, 0.9863], ["Nb", 0.857, 0.44, 0.4676], ["O", 0.6252, 0.1356, 0.4073], ["O", 0.4339, 0.8523, 0.651], ["O", 0.3708, 0.6832, 0.7192], ["Nb", 0.0363, 0.3398, 0.8447], ["Sr", 0.1912, 0.8999, 0.8257], ["Sr", 0.157, 0.5957, 0.4802], ["O", 0.4137, 0.1487, 0.93], ["O", 0.9344, 0.5924, 0.476], ["Sr", 0.3415, 0.3632, 0.9093], ["O", 0.7735, 0.4676, 0.7518], ["Sr", 0.3069, 0.4689, 0.5755], ["O", 0.6088, 0.624, 0.4032], ["O", 0.1035, 0.5542, 0.5532], ["O", 0.7762, 0.4736, 0.958], ["Sr", 0.9753, 0.5735, 0.7598], ["O", 0.468, 0.9629, 0.4313], ["O", 0.3606, 0.7317, 0.8055], ["O", 0.011, 0.9592, 0.4358], ["O", 0.1251, 0.1146, 0.9852], ["O", 0.7598, 0.3329, 0.4315], ["O", 0.2983, 0.2673, 0.4275], ["O", 0.8128, 0.6918, 0.7251], ["O", 0.5432, 0.3125, 0.4904], ["Sr", 0.5105, 0.7597, 0.4566], ["O", 0.6536, 0.6978, 0.5994], ["Sr", 0.6882, 0.2964, 0.5375], ["O", 0.2781, 0.7625, 0.4374], ["Nb", 0.0105, 0.673, 0.573], ["O", 0.082, 0.0834, 0.6809], ["O", 0.9399, 0.4272, 0.8787], ["Sr", 0.3149, 0.4774, 0.6913], ["O", 0.1925, 0.3039, 0.7138], ["O", 0.2232, 0.4961, 0.9576], ["O", 0.3169, 0.0429, 0.7925], ["O", 0.5747, 0.6714, 0.8779], ["O", 0.1323, 0.1271, 0.3998], ["Nb", 0.6138, 0.5574, 0.6321], ["Nb", 0.5948, 0.1665, 0.9247], ["O", 0.1235, 0.6154, 0.4062], ["Sr", 0.9919, 0.4955, 0.9446], ["O", 0.5918, 0.2049, 0.9786], ["Nb", 0.6964, 0.6227, 0.5462], ["O", 0.327, 0.2474, 0.5756], ["O", 0.8535, 0.7042, 0.547], ["O", 0.2692, 0.9537, 0.9555], ["O", 0.0227, 0.8851, 0.8758], ["O", 0.96, 0.9503, 0.7872], ["O", 0.3339, 0.1845, 0.4976], ["O", 0.9842, 0.1695, 0.8416], ["O", 0.11, 0.7931, 0.5994], ["O", 0.727, 0.0267, 0.9527], ["Nb", 0.4227, 0.6686, 0.8552], ["O", 0.5364, 0.0142, 0.8889], ["Sr", 0.7417, 0.8501, 0.7725], ["Sr", 0.6641, 0.2787, 0.7579], ["O", 0.9661, 0.3345, 0.6756], ["O", 0.5853, 0.693, 0.7537], ["O", 0.9433, 0.5854, 0.6162], ["O", 0.2414, 0.0609, 0.8769]]}, "definitions": "The barrier for holes is the channel's valence edge less the insulator's, and that for electrons is the insulator's conduction edge less the channel's. By our own rule, the glass's valence edge passes over one filled level for every 20 anions, which in oxides usually puts it 0.2 to 0.7 eV under the highest, and with nitrogen can put it further. Its conduction edge passes over up to as many empty levels that are spread over fewer than ten atoms.", "run_times": ["r²SCAN and HSE06 on the channel's crystal in our DFT code (8 atoms): 26 s on 16 vCPUs (Intel Xeon).", "melt, quench and vibrations of the glass with PET-MAD, 6 runs (99 atoms): 1,498 to 3,215 s each on 4 vCPUs (AMD EPYC).", "r²SCAN relaxation of the glass in our DFT code, 6 runs (99 atoms): 225 to 737 s each on 16 vCPUs (AMD EPYC, Intel Xeon).", "levels of the glass in our DFT code, once with HSE06 and twice with dielectric-dependent PBE0, 6 runs (99 atoms): 317 to 440 s each on 16 vCPUs (AMD EPYC, Intel Xeon).", "melt and quench of the insulator on the channel with PET-MAD, 10 runs (214 atoms): 796 to 1,332 s each on 16 vCPUs (AMD EPYC, Intel Xeon).", "r²SCAN relaxation of the stack in our DFT code, 10 runs (214 atoms): 146 to 898 s each on 16 vCPUs (AMD EPYC, Intel Xeon)."]}